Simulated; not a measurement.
{"formula": "Mg2B2O5", "space_group": "P-1", "property": "surface energy and band edges", "of": {"face": "(0 1 -1)", "termination": "O, with Mg at 0.32 Å beneath it as cut"}, "method": {"name": "r²SCAN on a slab, with HSE06 for the band edges that are marked so", "program": "dft", "known_error": "In our tests on ten faces, ionisation energies were on average 0.4 eV off in HSE06 and 0.8 in r²SCAN, and up to 1.1 and 1.7 too low (MgO), and seven faces' affinities 0.3 and 0.4 eV off on average, and up to 0.9 and 1.2; the surface energy is untested."}, "notes": ["The band edges are the crystal's own, and leave out the face's states in the gap.", "The cut breaks 13.2 Mg–O (2.02 to 2.06 Å) bonds per nm², for the two new faces together.", "The slab is bare and stoichiometric. A learned potential (PET-OMat) chose its cut and starting positions, from which r²SCAN relaxed it, with its middle held. A reconstruction may have been missed.", "The remaining notes are on the crystal's structure and ground state.", "The gap in r²SCAN is typically 20 to 30% too narrow, by our tests."], "caution": "Some of these results are doubtful; see the notes after them.", "values": {"surface_energy_J_per_m2": 0.87, "ionisation_energy_eV": 7.03, "electron_affinity_eV": 0.99, "ionisation_energy_hse06_eV": 7.9, "electron_affinity_hse06_eV": 0.73, "gap_at_face_eV": 5.53, "filled_surface_states_above_valence_top_eV": 0.16, "empty_surface_states_below_conduction_bottom_eV": 0.35, "tensile_surface_stress_averaged_over_directions_N_per_m": 1.4, "outer_atoms_move_out_from_slab_middle_A": {"O": -0.06}}, "structure": {"cell": {"a": 3.111, "b": 6.162, "c": 9.202, "alpha": 104.43, "beta": 90.26, "gamma": 92.08}, "sites": [["Mg", "2i", 0.2313, 0.2098, 0.3543], ["Mg", "2i", 0.2657, 0.6271, 0.8973], ["B", "2i", 0.1644, 0.1205, 0.8308], ["B", "2i", 0.1995, 0.6817, 0.3569], ["O", "2i", 0.0632, 0.8618, 0.3001], ["O", "2i", 0.2357, 0.3042, 0.9466], ["O", "2i", 0.2416, 0.4775, 0.2583], ["O", "2i", 0.2708, 0.7249, 0.5053], ["O", "2i", 0.2771, 0.9069, 0.8197]], "relaxed_in": "r²SCAN", "starting_structure": "a measured one from the Crystallography Open Database", "slab": {"atoms": 54, "thickness_A": 17.0, "surface_cell": {"a": 3.11, "b": 9.72, "gamma": 88.4}}}, "ground_state": {"method": "r²SCAN", "program": "dft", "energy_above_hull_meV_per_atom": 0, "magnetic_order": "none"}, "notes_on_the_results": {"notes": ["The lowest of the face's empty states lies only 1.34 eV under the vacuum level, and so may reach well outside the face.", "The gap is wider than any in our tests, so the band edges may be off by more than in those."]}, "run_times": {"this_property": ["The learned potential PET-OMat, first guess at the structure, which DFT may not use (18 atoms): 8 s on 4 vCPUs (Intel Xeon).", "The learned potential PET-OMat, screening and relaxations of candidate slabs, 3 runs (at most 128 atoms): from 1.8 min (1 face) to 11 min (14 faces) on 16 vCPUs (AMD EPYC), summing to 15 min.", "r²SCAN relaxation in a fixed cell, 6 runs (cell with vacuum): from 14 s (72 atoms, 6 k-points, 5 steps) to 42 s (108 atoms, 6 k-points, 5 steps) on 16 vCPUs, summing to 2.7 min.", "r²SCAN relaxation in a fixed cell, 2 runs (cell with vacuum): 32 s (36 atoms, 12 k-points, 5 steps) and 2.2 min (72 atoms, 6 k-points, 7 steps) on 4 vCPUs (Intel Xeon).", "r²SCAN single point, 7 runs: from 7 s (18 atoms, 108 k-points) to 48 s (72 atoms, 8 k-points, cell with vacuum) on 4 vCPUs, summing to 2.7 min.", "r²SCAN single point, 8 runs (cell with vacuum): from 13 s (72 atoms, 4 k-points) to 36 s (108 atoms, 12 k-points) on 16 vCPUs (AMD EPYC), summing to 3.0 min.", "r²SCAN single point with band energies, 4 runs (cell with vacuum): from 32 s (54 atoms, 21 k-points, bands at 29 k-points) to 66 s (108 atoms, 8 k-points, bands at 17 k-points) on 16 vCPUs (AMD EPYC), summing to 3.7 min.", "r²SCAN single point with band energies, 2 runs (18 atoms, bands at 1 k-point): 7 s (30 k-points) and 10 s (48 k-points) on 4 vCPUs (AMD EPYC).", "HSE06 single point with band energies (18 atoms, 30 k-points, bands at 1 k-point): 15 s on 16 vCPUs (AMD EPYC).", "HSE06 single point, 4 runs (cell with vacuum): from 4.7 min (36 atoms, 8 k-points) to 19 min (72 atoms, 4 k-points) on 16 vCPUs (AMD EPYC), summing to 56 min.", "Together these used 22 vCPU-hours.", "These runs were for 4 cuts of its faces together."]}}